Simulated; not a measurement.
{"formula": "Hf2NiZnN", "space_group": "P4/nmm", "property": "orbital make-up of the electronic states", "method": {"name": "r²SCAN, with Löwdin's projections of the states", "program": "our DFT code", "known_error": "In our tests on 61 crystals, our DFT code and VASP agreed within 0.05 eV on a centre and 1 point on a share nine times in ten, but another choice of orbitals often changes a share by 10 to 60% of itself, and typically moves a centre by 0.1 eV, or by 0.3 for an early metal's d and 0.7 for a metal's p."}, "notes": ["Our DFT code projects the states on free atoms' orbitals, made orthogonal by Löwdin's method, and our own script averages over energy, so counts and shares are approximate.", "A shell's centre is the mean energy of the middle 80% of its filled states, over all its element's atoms, and its marks are the means around their 10% and 90% points. Its count includes its share of the bonds, so a formally empty shell has one too.", "What a shell has below the lowest energy that is counted, as in the 2s bands of N, O and F, is left out, so its count can be short.", "In our tests against measurement (in arXiv:1505.05245 and arXiv:2007.11150), r²SCAN put the d states of Zn and Cd 1.6 to 3.2 eV too high.", "Energies are from the Fermi level, and states are counted down to −12 eV, or −17 for Zn 3d. A shell may have gaps between its marks, so its centre is a mean and needn't be a level. Weight in a distant band can pull a mark far out, and the centre too.", "Densities of states are of both spins, and are converged to about 5%, except beside narrow peaks and in dips. Those at the Fermi level are averaged over about 0.1 eV, so beside a steep edge they take in its tail.", "The rest of the states lies in shells that aren't named, such as most elements' outer s, or in no orbital, as between the atoms. Most metals' empty p shells aren't projected on, so their neighbours' counts and shares take in part of that weight.", "These states are calculated without spin–orbit coupling, which would split Hf 5d."], "values": {"filled_shells": {"Hf 5d": {"electrons_per_atom": 2.8, "centre_eV": -3.3, "lower_mark_eV": -6.4, "upper_mark_eV": -0.6}, "Ni 3d": {"electrons_per_atom": 8.9, "centre_eV": -2.63, "lower_mark_eV": -3.7, "upper_mark_eV": -1.4}, "Zn 3d": {"electrons_per_atom": 9.9, "centre_eV": -7.87, "lower_mark_eV": -8.6, "upper_mark_eV": -7.2}, "N 2p": {"electrons_per_atom": 4.1, "centre_eV": -5.53, "lower_mark_eV": -7.0, "upper_mark_eV": -3.9}}, "states_at_the_fermi_level_per_eV_per_atom": 0.36, "mean_states_per_eV_per_atom_in_ranges_from_the_fermi_level": {"−1.5 to 0 eV": 0.41, "−0.3 to 0 eV": 0.36, "0 to 0.3 eV": 0.39, "0 to 1.5 eV": 0.51}, "shares_at_the_fermi_level_percent": {"Hf 5d": 57, "Ni 3d": 18, "N 2p": 5, "Zn 3d": 1, "the rest": 20}, "states_at_the_fermi_level_per_eV_per_atom_of_its_element": {"Hf 5d": 0.5, "Ni 3d": 0.33, "Zn 3d": 0.01, "N 2p": 0.086}}, "structure": {"origin_choice": 2, "cell": {"a": 3.417, "c": 11.783}, "sites": [["Hf", "2c", 0.25, 0.25, 0.2245], ["Hf", "2c", 0.25, 0.25, 0.5925], ["Ni", "2c", 0.25, 0.25, 0.8418], ["Zn", "2a", 0.75, 0.25, 0], ["N", "2c", 0.25, 0.25, 0.4086]], "relaxed_in": "r²SCAN", "starting_structure": "a calculated one from the Alexandria database"}, "ground_state": {"method": "r²SCAN", "program": "our DFT code", "energy_above_hull_meV_per_atom": 93, "magnetic_order": "none"}, "notes_on_the_results": {"notes": ["Within 1.5 eV of the Fermi level the density of states, per eV and atom and averaged over about 0.1 eV, is highest (0.96) at +1.05 eV. It stays above half of that from +0.83 to +1.28 eV. Within 1.5 eV of the Fermi level it is lowest (0.32) at −0.05 eV."]}, "run_times": {"this_property": ["Our DFT code, r²SCAN single point with density of states (10 atoms, 300 k-points, 2,166-point k-mesh for the density of states): 14 s on 16 vCPUs (AMD EPYC)."]}}